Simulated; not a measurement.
{"formula": "CaMo2O4", "space_group": "Pmmn", "property": "band gap", "method": {"name": "HSE06, without phonons or spin–orbit coupling", "program": "dft", "known_error": "In our one test on a magnet of a 4d or 5d metal HSE06's gap was about 2 eV wider than the measured one, and in 44 magnetic insulators of 3d metals it missed by 0.7 eV on average."}, "notes": ["HSE06's band edges were sought on its k-mesh, at points where the ground state's bands lie at or near their edges, and where its own levels pointed to a narrower gap. So a place that symmetry doesn't fix is usually taken from those bands, and is only rough.", "Excitations within a partly filled d shell can absorb light far below this gap.", "An atomic sphere holds only a third to three quarters of a 4d or 5d ion's spin.", "Coordinates of k are in the reciprocal axes of the conventional cell.", "The remaining notes are on the crystal's structure and ground state.", "The gap in r²SCAN+U may be too narrow, but a U on Mo or W can also open a gap in a crystal that is really a metal.", "r²SCAN+U can choose the wrong magnetic order, or give one to a crystal that really has none."], "caution": "Some of these results are doubtful; see the notes after them.", "values": {"band_gap_eV": 2.82, "gap_type": "direct", "valence_top_at": "near k = (0.5, 0.46, 0.27)", "conduction_bottom_at": "near k = (0.5, 0.46, 0.27)", "least_direct_gap_eV": 2.82, "sizes_of_the_largest_moments_within_atomic_spheres_μB": {"Mo": 1.56}}, "structure": {"origin_choice": 2, "cell": {"a": 6.117, "b": 11.341, "c": 5.422}, "sites": [["Ca", "2a", 0.25, 0.25, 0.1504], ["Ca", "2b", 0.25, 0.75, 0.4701], ["Mo", "4c", 0, 0, 0], ["Mo", "4e", 0.25, 0.0117, 0.5161], ["O", "4e", 0.25, 0.1083, 0.8502], ["O", "4e", 0.25, 0.593, 0.1949], ["O", "8g", 0.0035, 0.6078, 0.6686]], "relaxed_in": "r²SCAN+U (U = 2.7 eV on Mo)", "starting_structure": "a calculated one from the Materials Project"}, "ground_state": {"method": "r²SCAN+U", "program": "dft", "energy_above_hull_meV_per_atom": 60, "band_gap_eV": 3.17, "magnetic_order": "antiferromagnetic"}, "notes_on_the_results": {"notes": ["HSE06 can hold up moments and open a false gap in a compound of a 4d or 5d metal that is really a metal, as many ruthenates and molybdates are.", "The remaining notes are on the crystal's structure and ground state.", "The crystal lies 60 meV per atom above another structure of this formula, one from the Materials Project in space group Pnma.", "In its magnetic order, a distortion shifts atoms by up to 0.09 Å, which is averaged out in the structure that is given.", "A U works against bonds between atoms of Mo or W, and favours moments in their place: in our tests with r²SCAN, it removed the pairs of MoO₂'s measured structure, and took the real La₂Mo₂O₇ from 9 to 67 meV per atom above the hull. Here such atoms have moments and lie near enough to bond, so those moments, the structure and any gap may be false, and the crystal may seem more stable than it is."]}, "run_times": {"this_property": ["HSE06 single point with band energies (28 atoms, 18 k-points, bands at 9 k-points, spin-polarised): 2.6 min on 16 vCPUs (AMD EPYC).", "PBEsol+U single point (28 atoms, 8 k-points, spin-polarised): 15 s on 4 vCPUs (AMD EPYC).", "HSE06 single point (28 atoms, 18 k-points, spin-polarised): 4.6 min on 16 vCPUs (AMD EPYC).", "Together these used 1.9 vCPU-hours."]}}